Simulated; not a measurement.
{"formula": "Ni3Pt2", "space_group": "P2_1/m", "property": "Bader charges", "method": {"name": "r²SCAN, with Bader's analysis of the density", "program": "our DFT code", "known_error": "In our tests on over 100 crystals, our DFT code's and VASP's mean charges of an element differed by 0.01 e in the median, and by about 0.3 e at most, in perchlorates, where our DFT code's match a calculation with all the electrons."}, "notes": ["Sites are numbered by element in the order of the structure's list, and are given only where an element's atoms differ by 0.05 e or more.", "A Bader charge is not an oxidation state: in a salt it's usually smaller, and in an alloy it also counts how the atoms share the space.", "Our own script averages the atoms' charges, and gives any maximum of the density on a bond between two like atoms of a non-metal or metalloid to those atoms.", "Electrons between the atoms, as in an electride, count as an atom's unless the density has a maximum there.", "The values leave out spin–orbit coupling.", "The remaining notes are on the crystal's structure and ground state.", "r²SCAN can give a metal moments that are too large, or that the real one lacks, and can choose the wrong order."], "caution": "The crystal's structure or ground state is in some doubt; see the notes after the results.", "values": {"mean_charges_e": {"Ni": 0.2, "Pt": -0.3}, "charges_of_unlike_sites_e": {"Ni1": 0.11, "Ni2": 0.13, "Ni3": 0.35, "Pt1": -0.16, "Pt2": -0.43}, "mean_basin_volumes_Å3": {"Ni": 11.0, "Pt": 15.7}}, "structure": {"cell": {"a": 4.544, "b": 2.661, "c": 10.737, "beta": 97.63}, "sites": [["Ni", "2e", 0.0458, 0.25, 0.4105], ["Ni", "2e", 0.4468, 0.25, 0.5915], ["Ni", "2e", 0.6513, 0.25, 0.2153], ["Pt", "2e", 0.2514, 0.25, 0.9982], ["Pt", "2e", 0.8465, 0.25, 0.7797]], "relaxed_in": "r²SCAN", "starting_structure": "a calculated one from the Alexandria database"}, "ground_state": {"method": "r²SCAN", "program": "our DFT code", "energy_above_hull_meV_per_atom": 94, "magnetic_order": "ferromagnetic", "kind_of_order_is_decided_in_this_method": false}, "notes_on_the_results": {"notes": ["The remaining notes are on the crystal's structure and ground state.", "Another structure of this formula, one from Alexandria in space group P-1, lies 55 meV per atom below the crystal.", "The magnetic order is undecided, since the lowest states are too close to rank with confidence."]}, "run_times": {"this_property": ["Our DFT code, r²SCAN single point with Bader charges, with its SCF unconverged (10 atoms, 720 k-points, spin-polarised): 4.2 min on 16 vCPUs (Intel Xeon).", "Our DFT code, r²SCAN single point with Bader charges (10 atoms, 720 k-points, spin-polarised): 4.3 min on 32 vCPUs (Intel Xeon).", "Together these used 3.4 vCPU-hours."]}}